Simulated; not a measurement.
{"subject": "Diffusion of one Ir adatom on Ag(111) under 1.5% of biaxial compression", "series": ["Adatoms on Ag(111) under 1.5% of biaxial compression, in which the adatom changes", "Ir adatoms on Ag(111), under strain, in which the biaxial strain changes"], "substrate": "The cell has Ag₆₄ and one adatom, in 11.36 × 11.36 Å at 60°, and is 22.6 Å high. It was cut from the fcc crystal (a = 4.077 Å in r²SCAN+rVV10), with close-packed rows along x, and its lowest 32 atoms are held. The clean slab was relaxed in each semilocal method, also from one random shake, which found nothing lower by over 0.02 eV. No other reconstruction was tried, whatever the real face does.", "method": {"r²SCAN+rVV10": "Plane-wave PAW in the DFT code, with a cutoff of 570 eV (the middle of a smooth one), 3 × 3 k-points centred on Γ, Gaussian smearing of 0.15 eV extrapolated to zero, and a dipole correction. Spin is collinear, with a free moment. Each site and saddle is converged to 0.03 eV/Å on DFT's own forces, and each saddle's DFT curvature along its path is negative or nearly zero, unless a doubt says otherwise. Forces had an SCF tolerance of 1e-6 eV an atom, which is looser than the default. Each energy had the default, and the program's search for lower electronic states.", "PBEsol": "Converged in the same way at its own lattice constant (-0.6%), with a cutoff of 420 eV. r²SCAN+rVV10's points didn't give its barriers, so it had a search of its own, from those paths.", "RPBE": "Converged in the same way at its own lattice constant (+3.3%), with a cutoff of 420 eV. r²SCAN+rVV10's points didn't give its barriers, so it had a search of its own, from those paths.", "search": "The learned potential PET-MAD-S v1.6.0, corrected to this case's 21 r²SCAN+rVV10 points, proposed the structures. From 6 unlike places it found 3 sites and traced 2 paths between sites, and 6 exchanges with one surface atom, of which DFT followed the lowest if it came within about 0.6 eV of the hops. Every energy here is DFT's, but which sites a saddle joins, and the stability of each point in other directions, rest on that corrected potential. An exchange that DFT didn't follow can still end far below the adatom's lowest site.", "left_out": "The energies have no zero-point or thermal part, and no spin–orbit coupling. The cell is neutral, and the surface has no defects but those named."}, "known_errors": ["No measurement on a strained, capped, alloyed or partly covered metal was compared. Against 87 measured barriers on flat faces, mostly of metals, r²SCAN+rVV10's median error is 26% (0.08 eV), more often too high than too low, which misses our mark of 20%. Between cases that share an adatom or a substrate and differ by over 0.1 eV, it has the right order in 169 of 186 pairs, with a mean error of 47% of the mean difference. The measurements have errors too, and those of different laboratories sometimes differ severalfold. On the 67 that all three have, the median errors are 25% in r²SCAN+rVV10, 26% in PBEsol and 19% in RPBE.", "Against 26 measured adsorption energies of metal atoms, nearly all on metals, r²SCAN+rVV10's median error is 26% (0.53 eV; always guessing the measured median gives 15%), and it binds too strongly in 21. That misses our mark of 10%.", "A harder search from other starts, begun on another potential, was made for 24 random cases of this sort. It changed none of 31 barriers by over 0.03 eV, and 2 more had a value in only one of the searches. Rearranged structures are only met by chance, and it met one over 0.1 eV below the usual search's lowest in 1 of those cases. In one its lowest site was 1.6 eV (20%) higher.", "In 15 random cases on flat metals, two more layers with a finer k-mesh and more vacuum changed barriers by a mean of 0.01 eV (2% of their mean size) and at most 0.03 eV, and adsorption energies by a mean of 0.04 eV (1% or less of their mean size) and at most 0.14 eV. In 1 case the larger cell gave no barrier. In one more the two cells' lowest sites were unlike structures, 2.8 eV apart.", "In 11 random cases on flat metals, a wider cell changed barriers by a mean of 0.01 eV (3% of their mean size) and at most 0.07 eV, and adsorption energies by a mean of 0.04 eV (1% of their mean size) and at most 0.11 eV. In one more the two cells' lowest sites were unlike structures, 1.1 eV apart."], "meanings": "An adsorption energy is from the clean slab and the free atom, and is negative where the atom binds. A barrier for hopping is the highest saddle on the lowest route that was found from the adatom's lowest site to a copy of it, less that site's energy. A structure counts as rearranged, and not as a site, if an atom of the slab has left its place, or if the adatom lies over 2 Å below where it would touch the slab from above (by covalent radii).", "energies_eV": {"barrier for hopping, in the easiest direction": {"r²SCAN+rVV10": 0.029, "PBEsol": 0.067, "RPBE": 0.068}, "adsorption energy": {"r²SCAN+rVV10": -3.203, "PBEsol": -3.869, "RPBE": -2.59}}, "agreement_between_methods": ["The barrier for hopping spans 0.039 eV among these 3 methods, or 71% of their mean size.", "The adsorption energy spans 1.279 eV among these 3 methods, or 40% of their mean size.", "They agree on the sign of each energy that more than one of them gives."], "rates_per_second": {"about": "At 25, 100, 250 and 400 °C, for crossing one copy of that saddle from the site that its barrier counts from, by transition-state theory with no tunnelling or recrossing. Every method takes r²SCAN+rVV10's prefactors, which treat the adatom alone, on a held slab, as a quantum harmonic oscillator. The prefactors haven't been checked against measurements, and an error of 0.1 eV in a barrier changes a rate 49-fold at 25 °C and 5.6-fold at 400 °C.", "hopping, in the easiest direction": {"prefactor": "1.6e12, 1.6e12, 1.6e12, 1.6e12 (from vibrations of 1.9, 1.9 and 3.4 THz at the site, and 2.3 and 3.4 THz across the saddle)", "note": "The barrier is under 3 kT from 25 °C in r²SCAN+rVV10, PBEsol and RPBE. The motion is then no longer by separate hops, and the rate is only a scale.", "r²SCAN+rVV10": "5.2e11, 6.5e11, 8.5e11, 9.7e11", "PBEsol": "1.2e11, 2.0e11, 3.6e11, 5.1e11", "RPBE": "1.1e11, 1.9e11, 3.6e11, 5.0e11", "fastest_over_slowest": "4.6, 3.4, 2.4, 2"}}, "routes_in_r²SCAN+rVV10": {"barrier for hopping, in the easiest direction": "Routes of this height span the whole plane. On the corrected potential one of them has 4 moves, of 0.7, 0.9, 0.9 and 0.7 Å, and advances by (-2.8, 0.0) Å."}, "sites_and_saddles_in_r²SCAN+rVV10": {"lowest site": {"place": "an fcc hollow (above no atom of the second layer)", "nearest_neighbours_A": "3 Ag at 2.62", "height_over_the_clean_slab's_outermost_atom_A": 1.95, "most_displaced_atom_of_the_slab": "Ag, by 0.08 Å", "adatom's_Bader_charge_e": -0.24, "adatom's_Hirshfeld_moment_muB": 1.62, "cell's_moment_muB": 1.68, "change_in_the_work_function_eV": -0.07, "atoms_around_the_adatom_A": "Ir 0.00 0.00 0.00; Ag -1.48 -0.86 -1.98; Ag 1.49 -0.86 -1.98; Ag 0.00 1.72 -1.98; Ag -2.83 1.63 -1.91; Ag 0.00 -3.27 -1.91; Ag 2.83 1.63 -1.91"}, "saddle of the hop": {"energy_over_the_lowest_site_eV": 0.029, "place": "0.4 Å from an hcp hollow (above an atom of the second layer)", "nearest_neighbours_A": "2 Ag at 2.59, 1 Ag at 2.72", "height_over_the_clean_slab's_outermost_atom_A": 1.93, "most_displaced_atom_of_the_slab": "Ag, by 0.16 Å", "adatom's_Bader_charge_e": -0.25, "adatom's_Hirshfeld_moment_muB": 1.62, "cell's_moment_muB": 1.68, "change_in_the_work_function_eV": -0.06, "adatom's_rough_share_of_the_motion_along_the_path": 0.71, "atoms_around_the_adatom_A": "Ir 0.00 0.00 0.00; Ag 0.39 -1.56 -2.03; Ag -1.15 1.12 -2.03; Ag 1.75 1.01 -1.82; Ag -2.42 -1.40 -1.80; Ag 3.20 -1.45 -1.92; Ag 0.35 3.50 -1.92"}, "other site 1": {"energy_over_the_lowest_site_eV": 0.017, "place": "a bridge", "nearest_neighbours_A": "1 Ag at 2.57, 1 Ag at 2.58, 1 Ag at 2.85, 1 Ag at 2.92", "height_over_the_clean_slab's_outermost_atom_A": 1.9, "most_displaced_atom_of_the_slab": "Ag, by 0.26 Å", "adatom's_Bader_charge_e": -0.28, "adatom's_Hirshfeld_moment_muB": 1.45, "cell's_moment_muB": 1.4, "change_in_the_work_function_eV": -0.04, "atoms_around_the_adatom_A": "Ir 0.00 0.00 0.00; Ag 0.85 -1.33 -2.03; Ag -0.73 1.40 -2.03; Ag -1.99 -1.14 -1.69; Ag 2.07 1.20 -1.67; Ag -3.53 1.27 -1.89; Ag -0.67 -3.69 -1.89"}, "other site 2": {"energy_over_the_lowest_site_eV": 0.016, "place": "an hcp hollow (above an atom of the second layer)", "nearest_neighbours_A": "3 Ag at 2.62", "height_over_the_clean_slab's_outermost_atom_A": 1.96, "most_displaced_atom_of_the_slab": "Ag, by 0.08 Å", "adatom's_Bader_charge_e": -0.24, "adatom's_Hirshfeld_moment_muB": 1.66, "cell's_moment_muB": 1.75, "change_in_the_work_function_eV": -0.07, "atoms_around_the_adatom_A": "Ir 0.00 0.00 0.00; Ag 0.00 -1.71 -1.99; Ag 1.48 0.86 -1.99; Ag -1.48 0.86 -1.99; Ag 2.83 -1.63 -1.92; Ag 0.00 3.27 -1.93; Ag -2.83 -1.63 -1.93"}}, "in_the_other_searches": {"PBEsol": {"lowest site": {"place": "a bridge", "nearest_neighbours_A": "2 Ag at 2.52, 1 Ag at 2.77, 1 Ag at 2.84", "size_of_the_adatom's_moment_muB": 0.4}, "saddle of the easiest hop": {"place": "0.2 Å from an hcp hollow (above an atom of the second layer)", "nearest_neighbours_A": "2 Ag at 2.55, 1 Ag at 2.60", "size_of_the_adatom's_moment_muB": 0.76}}, "RPBE": {"lowest site": {"place": "a bridge", "nearest_neighbours_A": "2 Ag at 2.60, 1 Ag at 2.84, 1 Ag at 2.88", "size_of_the_adatom's_moment_muB": 0.91}, "saddle of the easiest hop": {"place": "0.2 Å from an hcp hollow (above an atom of the second layer)", "nearest_neighbours_A": "2 Ag at 2.62, 1 Ag at 2.67", "size_of_the_adatom's_moment_muB": 1.15}}}, "clean_surface": {"work_function_eV": {"r²SCAN+rVV10": 4.55, "PBEsol": 4.66, "RPBE": 4.27}, "top_layer's_d_band_centre_from_the_Fermi_level_eV": {"r²SCAN+rVV10": {"Ag": -4.51}}}, "free_atom": {"moment_muB": {"r²SCAN+rVV10": 3.0, "PBEsol": 3.0, "RPBE": 3.0}}, "notes_on_the_results": {"doubts": ["The methods give the adatom unlike spins at its lowest site, with 1.6 μB in r²SCAN+rVV10, 0.4 μB in PBEsol and 0.9 μB in RPBE."]}, "run_times": ["r²SCAN+rVV10 relaxation of a bulk metal in the DFT code (1 atoms): 8 s on 8 vCPUs (AMD EPYC).", "r²SCAN+rVV10 relaxation of a clean slab (64 atoms): 290 s on 16 vCPUs (AMD EPYC).", "search for sites and paths on the learned potential PET-MAD-S v1.6.0 (65 atoms): 209 s on 8 vCPUs (AMD EPYC).", "r²SCAN+rVV10 single points that steer the search in the DFT code, 6 runs (65 atoms): 20 to 40 s each on one H100.", "search for sites and paths on the learned potential PET-MAD-S v1.6.0, corrected to the DFT points so far, 8 runs (65 atoms): 100 to 606 s each on 8 vCPUs (AMD EPYC, Intel Xeon).", "r²SCAN+rVV10 points that settle a minimum, and its search for lower states, in the DFT code, 3 runs (65 atoms): 45 to 73 s each on one H100.", "r²SCAN+rVV10 points that settle a saddle, and its search for lower states, in the DFT code, 2 runs (65 atoms): 55 to 105 s each on one H100.", "r²SCAN+rVV10 single point of a clean slab, with the search for lower states, in the DFT code (64 atoms): 31 s on one H100.", "r²SCAN+rVV10 states of a free atom in the DFT code (1 atoms): 242 s on 8 vCPUs (AMD EPYC).", "r²SCAN+rVV10 single points for the adatom's vibrations in the DFT code, 2 runs (65 atoms): 64 to 68 s each on one H100.", "PBEsol relaxation of a bulk metal in the DFT code (1 atoms): 8 s on 8 vCPUs (AMD EPYC).", "PBEsol relaxation of a clean slab, 2 runs (64 atoms): 42 to 643 s each on 16 vCPUs (Intel Xeon).", "PBEsol single point of a clean slab, with the search for lower states, in the DFT code (64 atoms): 177 s on 16 vCPUs (AMD EPYC).", "PBEsol states of a free atom in the DFT code (1 atoms): 30 s on 8 vCPUs (AMD EPYC).", "PBEsol points that settle a minimum, and its search for lower states, in the DFT code, 3 runs (65 atoms): 27 to 34 s each on one H100.", "PBEsol points that settle a saddle, and its search for lower states, in the DFT code, 2 runs (65 atoms): 41 to 46 s each on one H100.", "PBEsol single points that steer the search in the DFT code, 2 runs (65 atoms): 14 to 15 s each on one H100.", "RPBE relaxation of a bulk metal in the DFT code (1 atoms): 8 s on 8 vCPUs (AMD EPYC).", "RPBE relaxation of a clean slab, 2 runs (64 atoms): 30 to 497 s each on 16 vCPUs (AMD EPYC 9755).", "RPBE single point of a clean slab, with the search for lower states, in the DFT code (64 atoms): 641 s on 16 vCPUs (Intel Xeon).", "RPBE states of a free atom in the DFT code (1 atoms): 49 s on 8 vCPUs (AMD EPYC).", "RPBE points that settle a minimum, and its search for lower states, in the DFT code, 3 runs (65 atoms): 34 to 38 s each on one H100.", "RPBE points that settle a saddle, and its search for lower states, in the DFT code, 2 runs (65 atoms): 42 to 43 s each on one H100.", "RPBE single points that steer the search in the DFT code (65 atoms): 16 s on one H100."]}